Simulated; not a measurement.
{"formula": "BaSrNb2O6", "space_group": "P4/mmm", "property": "relaxed structure and formation energy", "method": {"name": "r²SCAN", "program": "dft", "known_error": "On oxides and halides in our tests, it missed measured formation enthalpies by 0.07 eV per atom and volumes by 1% on average. Its competing phases and elements may have used any of our builds. Put on one zero, their energies agreed within 0.13 meV per atom in nine of ten, but about one magnetic run in fifty ended in another state."}, "notes": ["A learned potential took the relaxation's first steps, and DFT finished it. No distortion of lower symmetry was looked for, except any that an order of spins or orbitals brings, so the crystal may be unstable against one.", "The hull is built from a list of measured and predicted phases of these elements, in the same method. Most of those were relaxed by a learned potential and then loosely by DFT, which in a few left the potential's cell as it was.", "In our tests the cohesive energies of 22 transition metals missed by 0.4 eV per atom on average, and a compound carries its elements' errors in proportion.", "The states at the Fermi level are averaged over about 0.1 eV.", "A label such as O1 counts that element's sites, in the structure's order.", "The formation energy is relative to bcc Ba, fcc Sr (ferromagnetic in r²SCAN, unlike the real metal; the moments lower that metal by about 8 meV per Sr atom), bcc Nb and O₂ molecules.", "Our list of phases has no other structure of this formula, so none was compared."], "structure": {"cell": {"a": 4.07, "c": 8.127}, "sites": [["Ba", "1a", 0, 0, 0], ["Sr", "1b", 0, 0, 0.5], ["Nb", "2h", 0.5, 0.5, 0.2535], ["O", "1c", 0.5, 0.5, 0], ["O", "1d", 0.5, 0.5, 0.5], ["O", "4i", 0, 0.5, 0.2569]], "relaxed_in": "r²SCAN", "before_relaxation": {"source": "a calculated one, made by putting other elements into a structure from the Materials Project or the Crystallography Open Database and relaxing it with the learned potential PET-OMat", "space_group": "P4/mmm", "cell": {"a": 4.12, "c": 8.237}, "sites": [["Ba", "1a", 0, 0, 0], ["Sr", "1b", 0, 0, 0.5], ["Nb", "2h", 0.5, 0.5, 0.2536], ["O", "1c", 0.5, 0.5, 0], ["O", "1d", 0.5, 0.5, 0.5], ["O", "4i", 0, 0.5, 0.2567]]}}, "values": {"formation_energy_eV_per_atom": -3.105, "energy_above_hull_meV_per_atom": 1, "cohesive_energy_eV_per_atom": 6.48, "band_gap_eV": 0.0, "states_at_fermi_level_per_eV_per_atom": 0.25, "unenhanced_sommerfeld_coefficient_mJ_per_K2_per_mol_of_atoms": 0.58, "density_g_per_cm3": 6.25, "volume_Å3_per_atom": 13.46, "magnetic_order": "none", "dimensions_of_bonding": 3, "is_polar": false, "nearest_neighbours_Å": {"Nb–O": 2.0, "Sr–O": 2.84, "Ba–O": 2.88}, "neighbours": {"Ba": "12 O (4 at 2.88 and 8 at 2.92 Å) [BaO₁₂ cuboctahedron]", "Sr": "12 O (8 at 2.84 and 4 at 2.88 Å) [SrO₁₂ cuboctahedron]", "Nb": "6 O (1 at 2.00, 4 at 2.04 and 1 at 2.06 Å) [NbO₆ octahedron]", "O1": "2 Nb at 2.06 Å (180° apart) and 4 Ba at 2.88 Å", "O2": "2 Nb at 2.00 Å (180° apart) and 4 Sr at 2.88 Å", "O3": "2 Nb at 2.04 Å (178° apart), 2 Sr at 2.84 Å and 2 Ba at 2.92 Å"}, "shortest_distances_of_other_pairs_Å": {"Sr–Nb": 3.51, "Ba–Nb": 3.54}, "lowest_mixture_of_other_formulas": [{"formula": "BaNbO3", "space_group": "Pm-3m", "share_of_atoms": 0.5, "formation_energy_eV_per_atom": -3.116, "structure_is_from": "the Materials Project"}, {"formula": "SrNbO3", "space_group": "Pnma", "share_of_atoms": 0.5, "formation_energy_eV_per_atom": -3.095, "structure_is_from": "the Materials Project"}], "energy_above_that_mixture_meV_per_atom": 1}, "notes_on_the_results": {"notes": ["Through its 12 O, Ba shares faces with 4 Ba, 2 Sr and 8 Nb, and corners with 4 Ba and 8 Sr. Through its 12 O, Sr shares faces with 2 Ba, 4 Sr and 8 Nb, and corners with 8 Ba and 4 Sr. Through its 6 O, Nb shares faces with 4 Ba and 4 Sr, and corners with 6 Nb (Nb–O–Nb 178 to 180°).", "No lower state came from starting with parallel or opposed spins."]}, "run_times": {"relaxation_and_ground_state": ["r²SCAN single point, 11 runs: from 5 s (10 atoms, 128 k-points, light settings) to 25 s (20 atoms, 64 k-points, spin-polarised, light settings) on 4 vCPUs, summing to 2.3 min.", "r²SCAN relaxation (10 atoms, 294 k-points, 6 steps): 18 s on 4 vCPUs (Intel Xeon).", "r²SCAN single point with band energies (10 atoms, 384 k-points, bands at 160 k-points): 28 s on 4 vCPUs (Intel Xeon Platinum 8259CL).", "Together these used 12 vCPU-minutes."]}}